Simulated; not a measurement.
{"reaction": "[Ga(NMe2)]2 → 2 Ga(NMe2)", "what": "Splitting the dimer of (dimethylamido)gallium, in the gas", "ligands": {"NMe2": "dimethylamido"}, "about": "Each species is calculated as one uncharged molecule in vacuum, in its lowest form found, whatever its form in a real solid, liquid or vapour. Molecules are chosen to fill series, and some have never been made.", "series": ["Splitting the dimer of M(NMe2), in the gas", "Splitting the dimer of GaZ, in the gas"], "method": {"program": "The DFT code, in Gaussian basis sets, with all electrons and scalar relativity (X2C).", "structures": "Shapes, conformers and spins were searched with the learned potential OrbMol-v2. The lowest few of each spin were then relaxed in PBE0-D3(BJ), which also gave the harmonic vibrations. That used x2c-TZVPPall on C and H, and the energies' basis on other atoms.", "energies": "Single points on those structures, each with a search for lower electronic states, in x2c-TZVPPall (quadruple zeta from K on) with added diffuse functions, and with no counterpoise correction. Open shells are unrestricted, and so is a singlet where that lowers it. Each species has the spin that is lowest in ωB97M-V, which is the main method. ωB97M(2) is a double hybrid.", "CCSD(T)": "On restricted Hartree–Fock orbitals, in x2c-TZVPPall, plus MP2's change on going to x2c-QZVPPall with added diffuse functions. Hf to Hg instead have cc-pwCVTZ-PP and cc-pwCVQZ-PP, with core potentials. The valence is correlated, with any shells just under it, and the rest is frozen. It isn't extrapolated to a complete basis.", "thermal_terms": "An ideal gas at 1 bar, of rigid rotors with PBE0-D3(BJ)'s unscaled harmonic vibrations. The entropy of modes under about 100 cm⁻¹ is damped by Grimme's formula. Only one conformer counts, so entropies and free energies of floppy molecules are rough. All the methods share these terms, and the spin–orbit shift.", "charges_and_bond_orders": "Intrinsic charges and spin populations come from the DFT code's own form of intrinsic atomic orbitals, and bond orders are Wiberg–Mayer indices in similar orbitals.", "spin_orbit_coupling": "Only degenerate radicals' first-order lowering is counted, from their PBE0 orbitals, or for a free atom from the DFT code's built-in PBE atom."}, "check_against_measurements": "This reaction counts as unchecked, as the check had too few cases like it. On 20 measured enthalpies of splitting dimers (halides of Li, Na, K, Al, Ga, In, Sn and Fe, and Al2Me6), ωB97M-V is off by a mean of 5 kJ/mol (3.1%), and passes the marks that were set beforehand.", "check_of_the_search": "Of 139 random reactions that were searched again, with 2.5 times the effort and other random starts, 0 of 263 species and 2 of 32 saddles came out over 4 kJ/mol lower. The largest fall in a barrier was 41 kJ/mol (13%). The reaction enthalpies moved by a mean of 0.1 kJ/mol (0.04%). That leaves out 1 whose repeat hadn't ended.", "products_less_reactants": {"enthalpy_at_298_K_kJ_per_mol": {"ωB97M-V": 82.7, "PBE0-D3(BJ)": 83.0, "r²SCAN-D4": 86.4, "ωB97M(2)": 85.0, "CCSD(T)": 89.2}, "agreement": "The 5 values agree on its sign. They span 7 kJ/mol, or 8% of ωB97M-V's.", "its_parts_kJ_per_mol": {"ωB97M-V electronic energy": 87.4, "spin–orbit shift": 0.0, "PBE0-D3(BJ) zero-point energy": -3.2, "heating to 298 K": -1.5}, "PBE0-D3(BJ)_entropy_at_298_K_J_per_mol_K": 168, "ωB97M-V_Gibbs_energy_at_1_bar_kJ_per_mol": {"298 K": 33, "500 K": -3, "700 K": -38}, "D3(BJ)_dispersion's_part_of_PBE0's_value_kJ_per_mol": 17.1}, "ceilings_on_the_rate": {"method": "A rough ceiling, as no path was searched: the equilibrium constant, times the rate at which the two products would rejoin if every collision of hard spheres 5 Å across did so, and at most kT/h. A barrier to rejoining, a change of spin or the need to line up makes the real rate lower, perhaps by powers of ten. It's the forward rate alone, in the high-pressure limit, so a small molecule at a reactor's pressure can be far slower, and a surface far faster. The rates aren't checked against measurements, and an error of 10 kJ/mol changes one 8-fold at 300 °C. The methods share their entropies, whose error can be tenfold too, and isn't in the spread.", "200 °C": {"log10_of_the_rate_per_s": {"ωB97M-V": 9.2, "PBE0-D3(BJ)": 9.2, "r²SCAN-D4": 8.8, "ωB97M(2)": 9.0, "CCSD(T)": 8.5}, "spread_across_methods_in_powers_of_ten": 0.7, "in_ωB97M-V": {"set_by": "the products' parting", "ΔH_kJ_per_mol": 80, "log10_of_the_prefactor_of_exp(−ΔH/RT)_per_s": 18.0}}, "300 °C": {"log10_of_the_rate_per_s": {"ωB97M-V": 10.8, "PBE0-D3(BJ)": 10.8, "r²SCAN-D4": 10.5, "ωB97M(2)": 10.6, "CCSD(T)": 10.2}, "spread_across_methods_in_powers_of_ten": 0.6, "in_ωB97M-V": {"set_by": "the products' parting", "ΔH_kJ_per_mol": 78, "log10_of_the_prefactor_of_exp(−ΔH/RT)_per_s": 17.9}}, "400 °C": {"log10_of_the_rate_per_s": {"ωB97M-V": 11.9, "PBE0-D3(BJ)": 11.9, "r²SCAN-D4": 11.6, "ωB97M(2)": 11.7, "CCSD(T)": 11.4}, "spread_across_methods_in_powers_of_ten": 0.5, "in_ωB97M-V": {"set_by": "the products' parting", "ΔH_kJ_per_mol": 76, "log10_of_the_prefactor_of_exp(−ΔH/RT)_per_s": 17.8}}}, "species": [{"species": "[Ga(NMe2)]2", "name": "(dimethylamido)gallium dimer", "formula": "C4H12Ga2N2", "spin": "singlet", "starts_relaxed": {"by the learned potential": 48, "by DFT, until clearly higher": 2}, "in_PBE0-D3(BJ)": {"bonds_to_the_centre": [{"ligand": "NMe2", "count": 2, "binds": "bridging", "distances_Å": {"Ga–N": [2.135, 2.135]}, "sum_of_those_bonds'_orders": 1.09, "ligand's_intrinsic_charge_e": -0.29}], "angles_degrees": {"N–Ga–N": [81]}, "distance_between_the_centres_Å": 3.218, "bond_order_between_the_centres": 0.06, "centre's_charge_e": {"intrinsic": 0.29, "Bader": 0.61}, "dipole_moment_D": 0.57, "highest_filled_level_eV": -4.99, "orbital_gap_eV": 3.57, "zero_point_energy_kJ_per_mol": 426.9, "entropy_at_298_K_J_per_mol_K": 465, "strongest_harmonic_infrared_bands_[cm⁻¹,km/mol]": [[438, 263], [930, 187], [2975, 333], [3018, 121], [3078, 53]], "atoms_Å": "Ga 0.000 0.000 0.000; C -1.621 1.789 -1.742; N -0.231 1.394 -1.600; C 0.278 0.907 -2.868; H -2.256 0.950 -2.059; H -1.746 2.591 -2.483; H -2.023 2.159 -0.793; H -0.284 0.033 -3.225; H 1.326 0.607 -2.774; H 0.225 1.676 -3.651; Ga 0.936 2.980 -0.774; C 2.042 1.514 1.625; N 0.774 1.743 0.959; C -0.187 2.292 1.898; H 2.463 2.444 2.032; H 1.944 0.804 2.457; H 2.776 1.101 0.927; H 0.151 3.249 2.318; H -1.151 2.474 1.411; H -0.371 1.612 2.741"}}, {"species": "Ga(NMe2)", "name": "(dimethylamido)gallium", "formula": "C2H6GaN", "spin": "singlet", "spins_tried": ["singlet", "triplet"], "starts_relaxed": {"by the learned potential": 22, "by DFT, until clearly higher": 2}, "in_PBE0-D3(BJ)": {"bonds_to_the_centre": [{"ligand": "NMe2", "count": 1, "distances_Å": {"Ga–N": 1.873}, "bond_order": 1.04, "relaxed_force_constant_N_per_m": 276, "ligand's_intrinsic_charge_e": -0.34}], "centre's_charge_e": {"intrinsic": 0.34, "Bader": 0.58}, "dipole_moment_D": 0.62, "highest_filled_level_eV": -6.02, "orbital_gap_eV": 4.78, "zero_point_energy_kJ_per_mol": 211.9, "entropy_at_298_K_J_per_mol_K": 316, "strongest_harmonic_infrared_bands_[cm⁻¹,km/mol]": [[532, 48], [981, 128], [2965, 237], [2997, 100], [3063, 62]], "atoms_Å": "Ga 0.000 0.000 0.000; C -1.549 2.207 -1.123; N -0.278 1.735 -0.646; C 0.758 2.729 -0.715; H -1.504 2.527 -2.175; H -2.306 1.418 -1.055; H -1.917 3.064 -0.540; H 1.705 2.329 -0.336; H 0.517 3.620 -0.116; H 0.936 3.071 -1.745"}}], "notes_on_the_results": {"remarks": ["The dimer is bridged by 2 NMe2."]}, "run_times": ["search over shapes, conformers and spins, with the learned potential OrbMol-v2, 2 runs (10 to 20 atoms): 19 to 84 s each on 4 vCPUs (AMD EPYC).", "PBE0-D3(BJ) relaxations and vibrations, in the DFT code (20 atoms): 403 s on 8 vCPUs (AMD EPYC).", "single points in four functionals, with PBE0's charges and bond orders, in the DFT code (20 atoms): 160 s on 8 vCPUs (AMD EPYC).", "PBE0-D3(BJ) relaxations and vibrations, in the DFT code (10 atoms): 100 s on 4 vCPUs (AMD EPYC).", "single points in four functionals, with PBE0's charges and bond orders, in the DFT code (10 atoms): 61 s on 4 vCPUs (AMD EPYC).", "CCSD(T) in a triple-zeta basis, and MP2 in a quadruple-zeta one, in the DFT code (20 atoms): 341 s on 32 vCPUs (AMD EPYC).", "CCSD(T) in a triple-zeta basis, and MP2 in a quadruple-zeta one, in the DFT code (10 atoms): 38 s on 8 vCPUs (AMD EPYC)."]}